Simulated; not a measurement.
{"formula": "PbSbO2Br", "space_group": "Cmcm", "property": "relaxed structure and formation energy", "method": {"name": "r²SCAN", "program": "dft", "known_error": "On oxides and halides in our tests, it missed measured formation enthalpies by 0.07 eV per atom and volumes by 1% on average. Its competing phases and elements may have used any of our builds. Put on one zero, their energies agreed within 0.13 meV per atom in nine of ten, but about one magnetic run in fifty ended in another state."}, "notes": ["A learned potential took the relaxation's first steps, and DFT finished it. No distortion of lower symmetry was looked for, except any that an order of spins or orbitals brings, so the crystal may be unstable against one.", "The values with spin–orbit coupling rest on a further run, with no atom moved. All the others leave it out. In our tests on four compounds of Pb, formation energies lay 0.12 eV per atom below measured enthalpies on average without the coupling, and 0.03 below with it.", "The hull is built from a list of measured and predicted phases of these elements, in the same method. Most of those were relaxed by a learned potential and then loosely by DFT, which in a few left the potential's cell as it was.", "Without spin–orbit coupling, which lowers free atoms of Tl, Pb, Bi and Po, the cohesive energy is too high.", "The relaxed crystal is itself among the listed phases, one from the Materials Project.", "The gap in r²SCAN is typically 20 to 30% too narrow, by our tests.", "With spin–orbit coupling a gap in r²SCAN is usually too narrow, so it needn't be nearer the real one than the gap without."], "structure": {"cell": {"a": 5.694, "b": 12.879, "c": 5.503}, "sites": [["Pb", "4c", 0, 0.1112, 0.25], ["Sb", "4c", 0, 0.4249, 0.25], ["O", "8e", 0.2757, 0, 0], ["Br", "4c", 0, 0.7561, 0.25]], "relaxed_in": "r²SCAN", "before_relaxation": {"source": "a calculated one from the Materials Project", "space_group": "Cmcm", "cell": {"a": 5.757, "b": 12.923, "c": 5.57}, "sites": [["Pb", "4c", 0, 0.1123, 0.25], ["Sb", "4c", 0, 0.4246, 0.25], ["O", "8e", 0.275, 0, 0], ["Br", "4c", 0, 0.7551, 0.25]]}}, "values": {"formation_energy_eV_per_atom": -1.352, "energy_above_hull_meV_per_atom": 0, "cohesive_energy_eV_per_atom": 3.83, "band_gap_eV": 2.37, "gap_is_direct": true, "least_direct_gap_eV": 2.37, "density_g_per_cm3": 7.26, "volume_Å3_per_atom": 20.18, "magnetic_order": "none", "formation_energy_with_spin_orbit_eV_per_atom": -1.278, "band_gap_with_spin_orbit_eV": 2.2, "least_direct_gap_with_spin_orbit_eV": 2.21, "dimensions_of_bonding": 3, "is_polar": false, "nearest_neighbours_Å": {"Sb–O": 2.11, "Pb–O": 2.53, "Pb–Br": 3.24}, "neighbours": {"Pb": "4 O at 2.53 Å and 4 Br (2 at 3.24 and 2 at 3.40 Å) [PbO₄Br₄ square antiprism]", "Sb": "4 O at 2.11 Å [SbO₄, all to one side, with angles of 74, 81 and 125°]", "O": "2 Sb at 2.11 Å (106° apart) and 2 Pb at 2.53 Å", "Br": "4 Pb (2 at 3.24 and 2 at 3.40 Å)"}, "shortest_distances_of_other_pairs_Å": {"Sb–Sb": 3.36, "Pb–Sb": 3.72, "Pb–Pb": 3.97}, "lowest_mixture_of_other_formulas": [{"formula": "Sb2O3", "space_group": "Fd-3m", "share_of_atoms": 0.5, "formation_energy_eV_per_atom": -1.406, "structure_is_from": "the Materials Project"}, {"formula": "Pb9O4Br10", "space_group": "P4/n", "share_of_atoms": 0.383, "formation_energy_eV_per_atom": -1.187, "structure_is_from": "the Materials Project"}, {"formula": "Pb3O2Br2", "space_group": "Pnma", "share_of_atoms": 0.117, "formation_energy_eV_per_atom": -1.254, "structure_is_from": "the Materials Project"}], "energy_above_that_mixture_meV_per_atom": -48}, "measured": ["Measured on PbSbO2Br (alloy, I4/mmm): band gap 2.67 eV (UV/Vis diffuse reflectance)."], "notes_on_the_results": {"notes": ["Through its 4 O and 4 Br, Pb shares edges with 6 Pb and 2 Sb, and corners with 4 Pb and 4 Sb. Through its 4 O, Sb shares edges with 2 Pb and 2 Sb, and corners with 4 Pb.", "The formation energy is relative to fcc Pb, rhombohedral Sb, O₂ molecules and solid Br₂.", "Learned potentials relaxed some other structures of this formula and put them higher, and DFT didn't calculate them. The nearest is in space group I4mm, and is estimated to lie about 65 meV per atom higher.", "No moments survive from a start with parallel spins.", "The band gap is direct, at Γ."]}, "run_times": {"relaxation_and_ground_state": ["r²SCAN single point, 2 runs (10 atoms): 8 s (36 k-points) and 16 s (48 k-points, spin-polarised) on 4 vCPUs (Intel Xeon).", "r²SCAN relaxation (10 atoms, 48 k-points, 6 steps): 20 s on 4 vCPUs (Intel Xeon).", "r²SCAN relaxation (10 atoms, 200 k-points, 2 steps): 8 s on 16 vCPUs (Intel Xeon).", "r²SCAN single point with band energies, 2 runs (10 atoms, 48 k-points): 13 s (bands at 24 k-points) and 15 s (bands at 58 k-points) on 4 vCPUs (Intel Xeon).", "r²SCAN+SOC single point with band energies, 2 runs (10 atoms, 36 k-points): 7 s (with a search for the band edges over many further k-points) and 9 s (bands at 11 k-points) on 16 vCPUs (Intel Xeon).", "Together these used 11 vCPU-minutes."]}}